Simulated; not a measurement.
{"formula": "KFeAlH6", "space_group": "P312", "property": "electric field gradients and quadrupole couplings", "method": {"name": "r²SCAN", "program": "dft", "known_error": "In our tests on 74 crystals, 83 quadrupole couplings of various elements lay typically 10% from the measured ones, and within 25% four times in five, though small ones can be far off."}, "notes": ["The gradients are for atoms at rest. Vzz is the tensor's principal value of largest size. A coupling is the size of eQVzz/h, for the isotope's tabulated quadrupole moment Q (Stone, IAEA, INDC(NDS)-0833, 2021).", "Our tests had no ²H.", "The remaining notes are on the crystal's structure and ground state.", "The gap in r²SCAN is typically 20 to 30% too narrow, by our tests."], "caution": "Some of these results are doubtful; see the notes after them.", "values": {"sites": {"K": {"Vzz_1e21_V_per_m2": -3.31, "asymmetry": 0.0, "isotope": "39K", "quadrupole_coupling_size_MHz": 4.83, "highest_NQR_line_MHz": 2.41}, "Fe": {"Vzz_1e21_V_per_m2": 3.49, "asymmetry": 0.0}, "Al": {"Vzz_1e21_V_per_m2": 3.81, "asymmetry": 0.0, "Vzz_axis": "along c", "isotope": "27Al", "quadrupole_coupling_size_MHz": 13.5, "highest_NQR_line_MHz": 4.05}, "H": {"Vzz_1e21_V_per_m2": 0.9, "asymmetry": 0.9, "isotope": "2H", "quadrupole_coupling_size_MHz": 0.062, "highest_NQR_line_MHz": 0.061}}}, "structure": {"cell": {"a": 4.295, "c": 5.839}, "sites": [["K", "1a", 0, 0, 0], ["Fe", "1d", "1/3", "2/3", 0.5], ["Al", "1f", "2/3", "1/3", 0.5], ["H", "6l", 0.0391, 0.3821, 0.3328]], "relaxed_in": "r²SCAN", "starting_structure": "a calculated one from the Alexandria database"}, "ground_state": {"method": "r²SCAN", "program": "dft", "energy_above_hull_meV_per_atom": 0, "magnetic_order": "none"}, "notes_on_the_results": {"notes": ["By Löwdin's projections, Al's p orbital along the axis of Vzz holds 0.55 electrons, and the two across it 0.67 each on average. These counts move charge from anions to cations, so they compare only between sites with like neighbours, and to about 0.03 electron. In our tests an imbalance of under 0.2 electron followed the gradient poorly.", "Where the asymmetry is near 1, Vzz's sign and axis say little."]}, "run_times": {"this_property": ["r²SCAN single point with electric field gradients (9 atoms, 375 k-points): 7 s on 4 vCPUs (Intel Xeon).", "r²SCAN single point (9 atoms, 375 k-points): 11 s on 4 vCPUs (Intel Xeon).", "Together these used 72 vCPU-seconds."]}}